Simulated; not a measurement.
{"formula": "NaLaScNbO6", "space_group": "C2/m", "property": "Bader charges", "method": {"name": "r²SCAN, with Bader's analysis of the density", "program": "our DFT code", "known_error": "In our tests on over 100 crystals, our DFT code's and VASP's mean charges of an element differed by 0.01 e in the median, and by about 0.3 e at most, in perchlorates, where our DFT code's match a calculation with all the electrons."}, "notes": ["Sites are numbered by element in the order of the structure's list, and are given only where an element's atoms differ by 0.05 e or more.", "A Bader charge is not an oxidation state: in a salt it's usually smaller, and in an alloy it also counts how the atoms share the space.", "Our own script averages the atoms' charges, and gives any maximum of the density on a bond between two like atoms of a non-metal or metalloid to those atoms.", "The remaining notes are on the crystal's structure and ground state.", "In a wide-gap oxide of Ti, V, Nb, Ta, Mo or W, the gap in r²SCAN is typically 0 to 15% below the measured edge of absorption, by our tests."], "values": {"mean_charges_e": {"Na": 0.9, "La": 2.17, "Sc": 2.11, "Nb": 2.85, "O": -1.34}, "charges_of_unlike_sites_e": {"O1": -1.32, "O2": -1.36, "O3": -1.3, "O4": -1.35, "O5": -1.35}, "mean_basin_volumes_Å3": {"Na": 9.1, "La": 17.5, "Sc": 8.2, "Nb": 8.9, "O": 14.0}}, "structure": {"cell": {"a": 7.925, "b": 8.019, "c": 8.026, "beta": 90.11}, "sites": [["Na", "4g", 0, 0.247, 0], ["La", "4h", 0, 0.2455, 0.5], ["Sc", "4i", 0.2517, 0, 0.7553], ["Nb", "4i", 0.2491, 0, 0.2351], ["O", "4i", 0.008, 0, 0.2022], ["O", "4i", 0.1885, 0, 0.4984], ["O", "4i", 0.3086, 0, 0.0083], ["O", "4i", 0.4939, 0, 0.3163], ["O", "8j", 0.2515, 0.2431, 0.2758]], "relaxed_in": "r²SCAN", "starting_structure": "a calculated one from the Materials Project"}, "ground_state": {"method": "r²SCAN", "program": "our DFT code", "energy_above_hull_meV_per_atom": 0, "magnetic_order": "none"}, "run_times": {"this_property": ["Our DFT code, r²SCAN single point with Bader charges (20 atoms, 150 k-points): 18 s on 16 vCPUs (Intel Xeon)."]}}